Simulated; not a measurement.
{"formula": "ZrF4", "space_group": "P2_1/c", "property": "phonon spectrum", "method": {"name": "harmonic phonons by finite displacements in r²SCAN", "program": "The DFT code for the forces and phonopy 4.13 for the interpolation, with our own scripts for the force constants and sums", "known_error": "In our tests of r²SCAN on insulators without moments, the highest optical frequency at Γ, without any longitudinal shift, was typically 1.3% from the measured one (91 crystals) and the entropy at 298 K 1.2% (62), with nine in ten within about 6 and 4%, but one soft polar mode was 30% too low."}, "notes": ["The force constants are from frozen waves at 8 distinct wavevectors, on a superlattice that is at least 11 Å across.", "The LO–TO splitting is from Born charges and ε∞ found by perturbation theory with r²SCAN.", "The optical frequencies at Γ are without the shift of the longitudinal modes.", "The sums over the modes are given whether or not the crystal survives to each temperature, and leave out anharmonicity and thermal expansion.", "An instability between the calculated wavevectors could be missed, as could a weak one to a uniform strain.", "The Debye temperature is that of a Debye spectrum with the same mean frequency, and can lie far from the usual one, which rests on the sound waves.", "The dispersion's lines are in the reciprocal axes of the conventional cell, and run from Γ up to the wave that doubles the primitive cell. A point with * is interpolated, which is least sure for the lowest branches, and can make a real mode imaginary. At ζ = 0 the longitudinal modes have their shift for that direction.", "Wavevectors q are in the reciprocal axes of the conventional cell.", "The remaining notes are on the crystal's structure and ground state.", "The measured crystal that matches it was made under high pressure, and may be only metastable at normal pressure.", "The gap of a halide in r²SCAN is typically 25 to 35% too narrow, by our tests."], "structure": {"cell": {"a": 5.589, "b": 5.602, "c": 7.98, "beta": 105.91}, "sites": [["Zr", "4e", 0.2117, 0.1666, 0.1698], ["F", "4e", 0.0053, 0.0399, 0.7086], ["F", "4e", 0.1414, 0.6578, 0.5213], ["F", "4e", 0.3131, 0.2405, 0.4522], ["F", "4e", 0.4827, 0.0423, 0.7348]], "relaxed_in": "r²SCAN", "starting_structure": "a measured one from the Crystallography Open Database"}, "values": {"has_imaginary_modes": false, "highest_frequency_cm-1": 665, "optical_frequencies_at_gamma_cm-1": [101, 107, 109, 116, 150, 161, 162, 165, 176, 176, 185, 200, 208, 208, 211, 214, 224, 224, 228, 236, 247, 260, 260, 264, 268, 273, 277, 290, 295, 296, 299, 324, 333, 341, 347, 347, 353, 362, 364, 383, 385, 394, 404, 428, 439, 449, 452, 456, 461, 462, 465, 469, 501, 503, 584, 624, 650], "highest_longitudinal_frequency_at_gamma_cm-1": 665, "frequencies_at_zone_boundary_cm-1": {"q = (0, 0, 1/2)": [41, 41, 94, 94, 117, 117, 128, 128, 163, 163, 166, 166, 181, 181, 205, 205, 216, 216, 226, 226, 230, 230, 236, 236, 251, 251, 261, 261, 291, 291, 310, 310, 313, 313, 321, 321, 342, 342, 346, 346, 366, 366, 386, 386, 407, 407, 438, 438, 448, 448, 456, 456, 465, 465, 500, 500, 599, 599, 651, 651], "q = (1/2, 0, 0)": [69, 110, 114, 120, 128, 133, 135, 137, 140, 165, 169, 177, 186, 188, 191, 195, 204, 210, 212, 213, 217, 220, 233, 250, 250, 250, 270, 270, 271, 273, 304, 306, 311, 311, 311, 321, 355, 355, 356, 360, 376, 379, 389, 391, 395, 400, 422, 435, 442, 448, 454, 461, 464, 472, 492, 502, 608, 621, 628, 633], "q = (1/2, 1/2, 0)": [70, 70, 102, 102, 133, 133, 135, 135, 151, 151, 169, 169, 186, 186, 193, 193, 202, 202, 225, 225, 233, 233, 241, 241, 244, 244, 264, 264, 277, 277, 288, 288, 298, 298, 330, 330, 351, 351, 359, 359, 380, 380, 391, 391, 405, 405, 448, 448, 453, 453, 462, 462, 469, 469, 495, 495, 579, 579, 621, 621], "q = (1/2, 1/2, 1/2)": [82, 82, 117, 117, 127, 127, 146, 146, 157, 157, 167, 167, 177, 177, 186, 186, 190, 190, 215, 215, 217, 217, 249, 249, 258, 258, 271, 271, 291, 291, 292, 292, 310, 310, 312, 312, 357, 357, 358, 358, 379, 379, 388, 388, 404, 404, 431, 431, 448, 448, 460, 460, 469, 469, 492, 492, 607, 607, 613, 613], "q = (0, 1/2, 0)": [96, 96, 112, 112, 126, 126, 147, 147, 155, 155, 169, 169, 178, 178, 188, 188, 198, 198, 214, 214, 221, 221, 240, 240, 254, 254, 272, 272, 289, 289, 298, 298, 319, 319, 320, 320, 349, 349, 364, 364, 374, 374, 376, 376, 392, 392, 434, 434, 442, 442, 457, 457, 467, 467, 497, 497, 620, 620, 631, 631], "q = (0, 1/2, 1/2)": [100, 100, 111, 111, 114, 114, 142, 142, 168, 168, 170, 170, 176, 176, 199, 199, 199, 199, 217, 217, 221, 221, 239, 239, 251, 251, 260, 260, 286, 286, 304, 304, 320, 320, 324, 324, 347, 347, 348, 348, 377, 377, 382, 382, 407, 407, 431, 431, 433, 433, 454, 454, 465, 465, 496, 496, 620, 620, 637, 637], "q = (1/2, 0, 1/2)": [110, 110, 116, 116, 129, 129, 135, 135, 163, 163, 168, 168, 177, 177, 186, 186, 200, 200, 205, 205, 232, 232, 242, 242, 267, 267, 269, 269, 280, 280, 298, 298, 316, 316, 328, 328, 338, 338, 356, 356, 369, 369, 392, 392, 399, 399, 418, 418, 441, 441, 459, 459, 468, 468, 497, 497, 616, 616, 642, 642]}, "dispersion_cm-1": {"(ζ, 0, 0)": {"ζ = 0": [0, 0, 0, 101, 107, 109, 116, 150, 161, 162, 165, 175, 178, 185, 200, 208, 208, 211, 214, 224, 228, 236, 236, 247, 260, 260, 268, 270, 277, 290, 295, 296, 298, 318, 325, 333, 341, 347, 347, 353, 362, 372, 385, 394, 395, 404, 428, 439, 449, 456, 461, 462, 463, 469, 501, 503, 584, 619, 636, 650], "ζ = 1/4*": [39, 68, 81, 101, 115, 128, 136, 150, 156, 157, 165, 166, 178, 187, 198, 201, 203, 211, 215, 215, 228, 234, 243, 246, 248, 262, 268, 271, 274, 277, 298, 303, 304, 311, 316, 326, 346, 351, 357, 358, 368, 375, 386, 390, 398, 402, 431, 437, 445, 451, 458, 460, 464, 468, 498, 501, 599, 614, 634, 643], "ζ = 1/2": [69, 110, 114, 120, 128, 133, 135, 137, 140, 165, 169, 177, 186, 188, 191, 195, 204, 210, 212, 213, 217, 220, 233, 250, 250, 250, 270, 270, 271, 273, 304, 306, 311, 311, 311, 321, 355, 355, 356, 360, 376, 379, 389, 391, 395, 400, 422, 435, 442, 448, 454, 461, 464, 472, 492, 502, 608, 621, 628, 633]}, "(0, ζ, 0)": {"ζ = 0": [0, 0, 0, 101, 107, 109, 116, 150, 161, 162, 165, 175, 176, 185, 205, 208, 209, 211, 214, 224, 224, 236, 247, 259, 260, 265, 268, 271, 273, 277, 295, 296, 299, 313, 326, 333, 342, 347, 347, 353, 364, 373, 383, 392, 394, 404, 428, 439, 449, 452, 456, 461, 464, 465, 501, 503, 584, 624, 638, 650], "ζ = 1/4*": [48, 65, 80, 113, 118, 118, 131, 149, 155, 157, 165, 173, 182, 185, 188, 198, 201, 205, 220, 223, 230, 233, 237, 247, 251, 255, 269, 272, 282, 291, 294, 299, 302, 320, 326, 329, 342, 343, 355, 362, 369, 377, 380, 383, 393, 400, 430, 437, 446, 451, 452, 457, 464, 467, 497, 502, 600, 623, 634, 643], "ζ = 1/2": [96, 96, 112, 112, 126, 126, 147, 147, 155, 155, 169, 169, 178, 178, 188, 188, 198, 198, 214, 214, 221, 221, 240, 240, 254, 254, 272, 272, 289, 289, 298, 298, 319, 319, 320, 320, 349, 349, 364, 364, 374, 374, 376, 376, 392, 392, 434, 434, 442, 442, 457, 457, 467, 467, 497, 497, 620, 620, 631, 631]}, "(0, 0, ζ)": {"ζ = 0": [0, 0, 0, 101, 107, 109, 116, 150, 161, 162, 165, 175, 176, 195, 200, 208, 209, 211, 214, 224, 228, 236, 247, 260, 260, 264, 268, 270, 277, 287, 290, 295, 296, 324, 325, 333, 341, 347, 347, 362, 364, 371, 385, 386, 394, 404, 428, 439, 449, 456, 456, 461, 462, 469, 501, 503, 584, 605, 650, 652], "ζ = 1/4*": [24, 31, 70, 94, 110, 114, 114, 152, 152, 164, 167, 169, 180, 191, 202, 205, 209, 218, 218, 228, 232, 233, 235, 250, 254, 259, 265, 272, 280, 285, 292, 306, 307, 322, 326, 327, 338, 340, 353, 359, 361, 368, 384, 385, 401, 407, 434, 438, 446, 453, 455, 461, 462, 468, 501, 501, 589, 604, 650, 651], "ζ = 1/2": [41, 41, 94, 94, 117, 117, 128, 128, 163, 163, 166, 166, 181, 181, 205, 205, 216, 216, 226, 226, 230, 230, 236, 236, 251, 251, 261, 261, 291, 291, 310, 310, 313, 313, 321, 321, 342, 342, 346, 346, 366, 366, 386, 386, 407, 407, 438, 438, 448, 448, 456, 456, 465, 465, 500, 500, 599, 599, 651, 651]}}, "density_of_states": {"bin_width_cm-1": 40, "percent_of_modes": [0, 2, 6, 8, 11, 11, 10, 9, 9, 9, 6, 10, 3, 0, 1, 5, 1]}, "mean_frequency_cm-1": 306, "mean_frequency_by_element_cm-1": {"Zr": 251, "F": 320}, "debye_temperature_of_the_mean_frequency_K": 587, "widest_gap_cm-1": 76, "branch_groups": [{"branches": 54, "range_cm-1": [0, 472], "kinetic_energy_percent": {"F": 79, "Zr": 21}}, {"branches": 2, "range_cm-1": [491, 503], "kinetic_energy_percent": {"F": 93}}, {"branches": 4, "range_cm-1": [579, 665], "kinetic_energy_percent": {"F": 92}}], "zero_point_energy_meV_per_atom": 56.9, "vibrational_free_energy_meV_per_atom": {"50 K": 57, "100 K": 55, "200 K": 46, "298 K": 29, "600 K": -63, "1000 K": -241}, "vibrational_entropy_J_per_K_mol_atoms": {"50 K": 0.9, "100 K": 4.5, "200 K": 13.2, "298 K": 20.7, "600 K": 36.4, "1000 K": 48.7}, "isochoric_heat_capacity_J_per_K_mol_atoms": {"50 K": 2.5, "100 K": 8.5, "200 K": 16.8, "298 K": 20.5, "600 K": 23.7, "1000 K": 24.5}, "isochoric_specific_heat_at_298_K_J_per_g_K": 0.612, "mean_on_site_force_constant_N_per_m": {"Zr": 423, "F": 137}, "rms_displacement_along_one_axis_at_298_K_Å": {"Zr": 0.062, "F": 0.096}, "rms_displacement_along_one_axis_at_0_K_Å": {"Zr": 0.032, "F": 0.06}, "rms_displacement_by_axis_at_298_K_Å": {"Zr": {"a": 0.063, "b": 0.062, "c": 0.06}, "F": {"a": 0.099, "b": 0.098, "c": 0.094}}}, "measured": ["Measured on ZrF4 (C2/c): heat capacity 103.4 J/(mol K) (298 K).", "Measured on ZrF4 (C2/c): heat capacity 103.4 J/(mol K), or 20.68 J/(K·mol of atoms) (298 K).", "Measured on ZrF4 (β, monoclinic, C2/c): heat capacity 24.79 cal/(mol K) (single crystal, 298.15 K).", "Measured on ZrF4 (β, monoclinic, C2/c): standard entropy 25 cal/(mol K), or 20.92 J/(K·mol of atoms) (single crystal, 298.15 K).", "Measured on ZrF4 (C2/c): standard entropy 104.7 J/(mol K) (298 K).", "Measured on ZrF4 (β, monoclinic, C2/c): standard entropy 25 cal/(mol K) (single crystal, 298.15 K)."], "ground_state": {"method": "r²SCAN", "program": "dft", "energy_above_hull_meV_per_atom": 0, "magnetic_order": "none"}, "notes_on_the_results": {"notes": ["The zone's boundary is listed only where a wave doubles the cell. The softest mode there has 51% of its kinetic energy on F and 49% on Zr. F moves furthest."]}, "run_times": {"this_property": ["r²SCAN single point, 33 runs (20 atoms, 48 k-points): 18 to 29 s each on 4 vCPUs (AMD EPYC), summing to 12 min.", "r²SCAN single point, 106 runs (40 atoms, 24 k-points): 13 to 30 s each on 16 vCPUs (AMD EPYC), summing to 30 min.", "r²SCAN DFPT permittivity and Born charges with their ground state (20 atoms, 40 k-points, further k-points of its own for the field's response): 12 s on 16 vCPUs (AMD EPYC).", "phonopy, phonon spectrum and thermal properties from given force constants (20 atoms): 16 s on 4 vCPUs (Intel Xeon).", "phonopy, phonon density of states from given force constants (20 atoms): 5 s on 4 vCPUs (Intel Xeon).", "phonopy, phonon dispersion from given force constants (20 atoms): 2 s on 4 vCPUs (Intel Xeon).", "Together these used 8.9 vCPU-hours."]}}